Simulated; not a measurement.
{"material": "amorphous SiO₂/largely crystalline HfO₂ with an oxide layer of Bi", "family": "dipole layers between amorphous silica and largely crystalline hafnia", "design": {"dopant": "Bi", "codopant": null, "share": 50}, "added_cations_1e14_per_cm2": {"Bi": 7.26}, "method": "Learned potentials made this structure. NEP89 quenched the two films, and PET-MAD relaxed them, and then, with every mass set to 25 u, melted the middle of the stack at 5000 K, held it at 3200 K for 4.5 ps, cooled it to 1400 K in 9 ps and then to 100 K, and relaxed it. r²SCAN at 500 eV (PAW, Γ point, dipole correction) then relaxed it for up to 12 steps, towards 0.12 eV/Å. Atoms tagged 0 stayed where the potentials put them, and those tagged 2 moved as one body. The undoped stacks' and crystalline oxides' values were calculated beforehand in the DFT code, with the same PAW files. A threshold shift is the vacuum step of a blank, which is the same stack with a layer of HfO₂, less this stack's.", "check_against_measurements": "This method missed its check: for six elements, differences between mean shifts were 0.32 V off, where 0.25 was allowed and predicting no change gives 0.44. That supports a large change's direction, and not its size. The other quantities are unchecked. No measured shift was compared for Bi.", "limits": "There is no silicon channel, gate metal or fixed charge, and the layer was put at the interface by hand. The potentials have no explicit long-range electrostatics. PET-MAD's energies favour large dipoles more than r²SCAN's do, so it probably exaggerates differences between layers. The slab's free faces can set its gap. The melt's height is fixed by an assumed volume for each oxide, which the added thickness mostly repeats.", "note": "This is one small glass. Its step scatters from glass to glass by 0.6 to 1.2 V, depending on the layer, so only the mean of many is a prediction. A state's shares are as the DFT code divides it among the atoms, and another division would give other shares.", "zero_of_the_shifts": "The blank only adds HfO₂ to HfO₂, which should shift nothing, yet its vacuum step lies 0.26 ± 0.05 V from that of the stack with no layer, for an unknown cause. So the zero of these shifts is unsure by about that much, and those from the blank were mostly more negative than the measured ones.", "threshold_shift_of_all_cells_V": {"mean": -0.673, "standard_error": 0.064, "cells": 128, "mean_from_the_stack_with_no_layer": -0.408}, "r2SCAN": {"vacuum_step_hafnia_less_silica_eV": -0.257, "slab_gap_eV": 3.259, "highest_filled_state_shares": {"O": 0.95, "Si": 0.0, "Hf": 0.05, "Bi": 0.0}, "lowest_empty_state_shares": {"O": 0.42, "Si": 0.01, "Hf": 0.02, "Bi": 0.55}, "threshold_shift_V": -1.292, "largest_force_left_eV_per_angstrom": 0.109, "dopants": {"Bi": {"effective_coordination_number": 3.31, "oxygen_bond_angstrom": 2.139, "share_of_its_oxygens_on_Si": 0.43, "share_of_its_oxygens_on_Hf": 0.48}}, "Si_O_Si_bridges": 43, "oxygens_on_one_Si": 10, "O_O_bonds": 0}, "structure_from_the_learned_potentials": {"cell_angstrom": [10.5, 10.5, 30.0], "elements": "O O Si O O O O O O O Si O O O Si Si O O Si Si O O Si Si O O Si O Si Si O Si Si Si Si Si O Si Si O Si O Si O O O O O Si O O O O O O Si O O O O O O O Si O O Si O O O O O Hf O O Hf O O O O O Hf Hf Hf O Hf O O O O Hf O O O Hf O O Hf Hf O O O O O O O Hf O O O Hf Hf Hf O O O O O O O O Hf O O O Hf Hf Hf O Hf O Hf O O Hf O O O O Hf Hf Hf O O O O O O Bi Bi O Bi O O O Bi Bi Bi Bi O O O Bi O", "tags": "01011101001011010000100101111100011100000000010100001111011111011111100021121221221111222221221111221121121221112112212122112112122221121122122111111111111111111111", "positions_angstrom": [[8.918, 8.432, 8.502], [0.02, 1.144, 11.453], [9.775, 1.052, 7.269], [8.06, 10.211, 10.226], [9.818, 8.089, 10.829], [5.759, 0.65, 11.193], [4.837, 8.443, 8.1], [7.262, 8.535, 13.498], [6.283, 1.078, 8.716], [0.777, 1.049, 6.682], [6.429, 7.972, 12.258], [5.702, 6.305, 5.672], [1.139, 9.741, 10.068], [4.92, 6.644, 10.077], [7.134, 6.383, 6.544], [0.922, 8.312, 10.884], [3.78, 4.45, 5.417], [2.109, 9.531, 5.557], [1.842, 8.138, 6.398], [5.511, 2.351, 8.071], [5.917, 6.438, 12.499], [2.535, 3.349, 7.371], [4.111, 5.93, 6.068], [7.928, 3.91, 10.544], [6.579, 3.515, 7.848], [5.112, 2.666, 20.785], [0.651, 0.822, 9.994], [1.822, 6.982, 10.451], [4.05, 8.244, 16.659], [8.506, 8.646, 10.062], [4.159, 5.885, 7.692], [8.142, 3.76, 7.57], [2.794, 3.078, 8.94], [10.152, 1.436, 13.024], [2.221, 5.448, 10.956], [10.223, 4.493, 12.776], [8.94, 2.442, 6.969], [2.239, 0.499, 6.255], [9.228, 8.556, 6.912], [8.087, 7.658, 6.142], [5.133, 6.892, 8.535], [8.111, 5.044, 6.545], [3.501, 2.99, 6.106], [4.367, 2.756, 9.14], [4.866, 2.257, 6.596], [0.038, 2.988, 13.273], [2.849, 6.98, 5.749], [6.408, 4.542, 10.788], [3.508, 9.333, 8.43], [3.264, 0.193, 7.536], [6.653, 6.576, 8.087], [2.259, 8.384, 7.967], [7.273, 7.909, 10.834], [1.039, 5.041, 11.989], [3.71, 5.192, 11.68], [4.469, 10.163, 11.348], [0.204, 7.961, 6.455], [2.29, 4.424, 9.701], [7.68, 2.292, 10.671], [1.261, 8.465, 12.451], [3.347, 0.37, 12.264], [8.604, 1.186, 13.471], [8.663, 4.085, 9.081], [6.998, 0.907, 10.166], [3.781, 9.794, 9.939], [8.927, 4.411, 11.729], [5.25, 5.616, 11.28], [1.862, 1.842, 9.55], [6.915, 2.429, 18.964], [9.102, 10.183, 6.66], [2.8, 1.732, 5.324], [9.939, 0.973, 8.889], [10.377, 8.028, 24.249], [5.075, 7.877, 20.645], [8.574, 2.608, 20.851], [6.877, 2.78, 24.252], [6.86, 10.398, 19.112], [1.63, 4.073, 24.624], [3.377, 1.305, 22.862], [5.776, 0.612, 14.494], [10.376, 9.28, 22.666], [3.377, 2.779, 24.25], [5.148, 1.2, 19.308], [10.41, 8.981, 20.485], [10.267, 5.021, 19.157], [8.619, 6.386, 19.338], [8.627, 1.634, 24.676], [3.377, 6.556, 22.864], [6.878, 6.555, 22.864], [8.626, 9.323, 24.624], [8.628, 5.443, 23.151], [1.586, 10.391, 21.01], [10.378, 6.557, 22.86], [1.626, 1.632, 24.674], [1.705, 1.262, 19.385], [3.26, 5.294, 18.849], [3.398, 10.465, 19.136], [10.345, 3.665, 20.626], [3.377, 8.029, 24.251], [5.127, 1.633, 24.675], [10.275, 7.565, 18.842], [5.134, 1.238, 17.279], [10.377, 1.306, 22.863], [1.269, 5.848, 17.065], [3.42, 6.993, 15.804], [5.128, 6.883, 24.676], [5.286, 6.398, 19.159], [6.876, 9.278, 22.667], [10.376, 4.03, 22.669], [8.732, 10.39, 20.925], [6.889, 8.995, 20.521], [8.571, 1.189, 19.267], [6.878, 8.028, 24.251], [1.643, 5.194, 20.946], [6.596, 3.62, 14.916], [5.123, 4.074, 24.624], [8.624, 4.075, 24.626], [1.608, 1.256, 17.22], [6.877, 1.306, 22.864], [3.352, 2.501, 18.978], [8.63, 6.882, 24.676], [5.127, 0.192, 23.151], [6.972, 5.079, 19.124], [1.689, 2.671, 20.881], [3.377, 4.029, 22.666], [3.378, 3.847, 20.512], [6.881, 3.727, 20.612], [1.626, 0.193, 23.148], [5.072, 5.207, 20.897], [5.127, 5.443, 23.152], [5.126, 9.323, 24.624], [8.626, 0.194, 23.151], [6.877, 4.028, 22.668], [1.782, 7.889, 20.35], [3.443, 9.08, 20.545], [1.625, 9.324, 24.622], [8.672, 7.874, 20.783], [8.605, 5.172, 21.054], [3.377, 9.278, 22.667], [10.377, 2.779, 24.252], [1.367, 6.246, 19.155], [1.626, 5.443, 23.152], [1.626, 6.883, 24.676], [5.148, 10.406, 21.033], [5.531, 8.564, 16.123], [6.949, 7.581, 18.962], [5.365, 5.357, 17.221], [9.929, 5.354, 14.112], [7.048, 9.67, 15.295], [0.002, 10.458, 16.749], [8.839, 1.052, 17.186], [10.135, 6.55, 15.857], [0.617, 0.52, 13.994], [8.595, 5.834, 17.048], [0.016, 10.25, 18.908], [3.338, 5.066, 16.553], [6.673, 2.212, 13.421], [2.287, 9.718, 13.663], [3.554, 1.094, 16.086], [5.036, 8.825, 12.062], [3.085, 9.531, 16.336], [4.007, 7.826, 18.243], [7.122, 4.07, 16.917], [10.386, 2.247, 19.171]]}, "structure_after_r2SCAN": {"cell_angstrom": [10.5, 10.5, 30.0], "elements": "O O Si O O O O O O O Si O O O Si Si O O Si Si O O Si Si O O Si O Si Si O Si Si Si Si Si O Si Si O Si O Si O O O O O Si O O O O O O Si O O O O O O O Si O O Si O O O O O Hf O O Hf O O O O O Hf Hf Hf O Hf O O O O Hf O O O Hf O O Hf Hf O O O O O O O Hf O O O Hf Hf Hf O O O O O O O O Hf O O O Hf Hf Hf O Hf O Hf O O Hf O O O O Hf Hf Hf O O O O O O Bi Bi O Bi O O O Bi Bi Bi Bi O O O Bi O", "tags": "01011101001011010000100101111100011100000000010100001111011111011111100021121221221111222221221111221121121221112112212122112112122221121122122111111111111111111111", "positions_angstrom": [[8.918, 8.432, 8.502], [0.042, 1.179, 11.421], [9.775, 1.052, 7.269], [8.048, 10.195, 10.232], [9.847, 8.097, 10.813], [5.755, 0.675, 11.188], [4.837, 8.443, 8.1], [7.428, 8.56, 13.38], [6.283, 1.078, 8.716], [0.777, 1.049, 6.682], [6.51, 7.961, 12.232], [5.702, 6.305, 5.672], [1.157, 9.751, 10.054], [4.931, 6.642, 10.076], [7.134, 6.383, 6.544], [0.953, 8.312, 10.864], [3.78, 4.45, 5.417], [2.109, 9.531, 5.557], [1.842, 8.138, 6.398], [5.511, 2.351, 8.071], [5.975, 6.433, 12.496], [2.535, 3.349, 7.371], [4.111, 5.93, 6.068], [7.938, 3.903, 10.54], [6.579, 3.515, 7.848], [5.758, 2.922, 20.391], [0.664, 0.825, 9.979], [1.862, 6.999, 10.388], [4.584, 8.388, 16.361], [8.522, 8.638, 10.061], [4.159, 5.885, 7.692], [8.142, 3.76, 7.57], [2.794, 3.078, 8.94], [10.236, 1.491, 12.992], [2.256, 5.479, 10.924], [10.268, 4.523, 12.737], [8.94, 2.442, 6.969], [2.239, 0.499, 6.255], [9.228, 8.556, 6.912], [8.087, 7.658, 6.142], [5.133, 6.892, 8.535], [8.111, 5.044, 6.545], [3.501, 2.99, 6.106], [4.367, 2.756, 9.14], [4.866, 2.257, 6.596], [0.149, 3.034, 13.234], [2.849, 6.98, 5.749], [6.422, 4.538, 10.783], [3.508, 9.333, 8.43], [3.264, 0.193, 7.536], [6.653, 6.576, 8.087], [2.259, 8.384, 7.967], [7.301, 7.851, 10.78], [1.058, 5.091, 11.932], [3.73, 5.22, 11.683], [4.505, 10.14, 11.359], [0.204, 7.961, 6.455], [2.322, 4.433, 9.69], [7.697, 2.285, 10.642], [1.314, 8.423, 12.42], [3.388, 0.301, 12.314], [8.686, 1.272, 13.436], [8.663, 4.085, 9.081], [6.997, 0.902, 10.166], [3.798, 9.792, 9.944], [8.944, 4.381, 11.726], [5.277, 5.627, 11.283], [1.869, 1.844, 9.532], [7.52, 2.763, 18.474], [9.102, 10.183, 6.66], [2.8, 1.732, 5.324], [9.939, 0.973, 8.889], [11.012, 8.287, 23.891], [5.669, 8.147, 20.276], [9.177, 2.88, 20.447], [7.511, 3.039, 23.893], [7.52, 10.691, 18.808], [2.264, 4.332, 24.265], [4.011, 1.564, 22.504], [5.964, 0.562, 14.238], [11.01, 9.538, 22.307], [4.011, 3.038, 23.891], [5.766, 1.41, 18.943], [11.032, 9.242, 20.175], [10.921, 5.333, 18.819], [9.266, 6.683, 18.97], [9.262, 1.893, 24.318], [4.011, 6.815, 22.506], [7.512, 6.814, 22.505], [9.26, 9.582, 24.265], [9.262, 5.702, 22.793], [2.215, 10.668, 20.65], [11.012, 6.816, 22.502], [2.26, 1.891, 24.316], [2.317, 1.512, 18.994], [3.863, 5.467, 18.507], [4.009, 10.697, 18.78], [10.982, 3.954, 20.255], [4.012, 8.288, 23.892], [5.761, 1.892, 24.317], [10.936, 7.875, 18.497], [5.84, 1.137, 16.946], [11.011, 1.565, 22.505], [1.882, 6.085, 16.725], [4.033, 7.169, 15.415], [5.762, 7.142, 24.317], [5.894, 6.668, 18.821], [7.51, 9.537, 22.309], [11.01, 4.289, 22.311], [9.35, 10.668, 20.606], [7.514, 9.264, 20.192], [9.223, 1.454, 18.92], [7.513, 8.287, 23.892], [2.282, 5.454, 20.595], [6.396, 3.404, 15.078], [5.757, 4.332, 24.266], [9.258, 4.334, 24.267], [2.168, 1.372, 16.862], [7.512, 1.565, 22.506], [4.008, 2.722, 18.548], [9.264, 7.141, 24.318], [5.761, 0.451, 22.792], [7.612, 5.342, 18.729], [2.332, 2.934, 20.478], [4.011, 4.288, 22.307], [4.011, 4.073, 20.136], [7.507, 4.008, 20.243], [2.26, 0.452, 22.79], [5.719, 5.47, 20.525], [5.761, 5.702, 22.793], [5.76, 9.582, 24.266], [9.26, 0.453, 22.792], [7.511, 4.287, 22.309], [2.388, 8.145, 20.075], [4.037, 9.336, 20.211], [2.259, 9.582, 24.263], [9.301, 8.151, 20.437], [9.22, 5.433, 20.684], [4.011, 9.536, 22.308], [11.011, 3.038, 23.893], [2.035, 6.539, 18.815], [2.26, 5.702, 22.793], [2.26, 7.142, 24.318], [5.768, 10.663, 20.668], [6.159, 8.604, 16.106], [7.548, 7.85, 18.658], [5.948, 5.588, 16.916], [9.951, 5.399, 14.046], [7.458, 9.825, 15.113], [0.542, 10.598, 16.478], [9.421, 1.262, 16.839], [10.704, 6.76, 15.548], [0.703, 0.551, 13.92], [9.204, 6.275, 16.815], [0.561, 10.561, 18.642], [3.935, 5.239, 16.224], [6.766, 2.316, 13.374], [2.343, 9.637, 13.698], [4.248, 1.289, 15.761], [5.114, 8.803, 12.031], [3.733, 9.717, 15.938], [4.38, 7.955, 17.939], [7.656, 4.287, 16.664], [11.016, 2.559, 18.787]]}, "run_times": ["melt and quench of 2 cells with the learned potential PET-MAD, 64 runs (164 atoms): 2,056 to 6,137 s each on 4 vCPUs (AMD EPYC, Intel Xeon).", "r²SCAN relaxation, 128 runs (164 atoms): 102 to 1,683 s each on 16 vCPUs (AMD EPYC, Intel Xeon).", "HSE06 single point, 4 runs (164 atoms): 392 to 1,036 s each on 16 vCPUs (AMD EPYC, Intel Xeon)."]}